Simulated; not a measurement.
{"formula": "Y5InAl2", "space_group": "I4/mcm", "property": "Bader charges", "method": {"name": "r²SCAN, with Bader's analysis of the density", "program": "our DFT code", "known_error": "In our tests on over 100 crystals, our DFT code's and VASP's mean charges of an element differed by 0.01 e in the median, and by about 0.3 e at most, in perchlorates, where our DFT code's match a calculation with all the electrons."}, "notes": ["Sites are numbered by element in the order of the structure's list, and are given only where an element's atoms differ by 0.05 e or more.", "A Bader charge is not an oxidation state: in a salt it's usually smaller, and in an alloy it also counts how the atoms share the space.", "Our own script averages the atoms' charges, and gives any maximum of the density on a bond between two like atoms of a non-metal or metalloid to those atoms.", "Electrons between the atoms, as in an electride, count as an atom's unless the density has a maximum there."], "caution": "The crystal's structure or ground state is in some doubt; see the notes after the results.", "structure": {"cell": {"a": 7.887, "c": 14.349}, "sites": [["Y", "4c", 0, 0, 0], ["Y", "16l", 0.1681, 0.6681, 0.145], ["In", "4a", 0, 0, 0.25], ["Al", "8h", 0.3787, 0.8787, 0]], "relaxed_in": "r²SCAN", "starting_structure": "a calculated one from the Alexandria database"}, "values": {"mean_charges_e": {"Y": 1.35, "In": -2.61, "Al": -2.05}, "charges_of_unlike_sites_e": {"Y1": 1.41, "Y2": 1.33}, "mean_basin_volumes_Å3": {"Y": 20.7, "In": 48.0, "Al": 35.6}, "electrons_outside_the_atoms_per_formula_unit": 0.03}, "ground_state": {"method": "r²SCAN", "program": "our DFT code", "energy_above_hull_meV_per_atom": 0, "magnetic_order": "ferromagnetic", "kind_of_order_is_decided_in_this_method": false}, "notes_on_the_results": {"notes": ["The density has maxima away from the nuclei, whose 0.03 electrons per formula unit belong to no atom.", "The remaining notes are on the crystal's structure and ground state.", "DFT often gives a metal weak moments that the real one lacks, so this one's may not be real."]}, "run_times": {"this_property": ["Our DFT code, r²SCAN single point with Bader charges, 2 runs (16 atoms, 200 k-points, spin-polarised): 37 to 69 s each on 16 vCPUs (AMD EPYC)."]}}